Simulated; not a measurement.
{"formula": "Ca2Co2Ir3B4", "space_group": "Fmmm", "property": "Mössbauer parameters", "of": {"nucleus": "193Ir"}, "method": {"name": "r²SCAN", "program": "dft", "known_error": "These runs use's own PAW data, which differ from the ground state's."}, "notes": ["Spin–orbit coupling is left out, which can move the gradients at and beside Ir. In our tests it moved some heavy elements' by next to nothing, and Bi's in Bi₂Se₃ by over half.", "The remaining notes are on the crystal's structure and ground state.", "r²SCAN puts the magnetic metals Cr, Fe and Co too low in energy beside many of their compounds, so one that has been made can seem unstable, most of all where that element is among its competing phases."], "values": {"sites": {"Ir1": {"isomer_shift_mm_per_s": 0.4, "quadrupole_splitting_mm_per_s": 2.98, "Vzz_1e21_V_per_m2": 19.3, "asymmetry": 0.13, "Vzz_axis": "along a"}, "Ir2": {"isomer_shift_mm_per_s": 0.02, "quadrupole_splitting_mm_per_s": 3.14, "Vzz_1e21_V_per_m2": 20.3, "asymmetry": 0.01, "Vzz_axis": "at 79° to its shortest bond (to B)"}}, "mean_isomer_shift_mm_per_s": 0.15}, "structure": {"cell": {"a": 5.339, "b": 9.767, "c": 10.794}, "sites": [["Ca", "8i", 0, 0, 0.3548], ["Co", "8f", 0.25, 0.25, 0.25], ["Ir", "4a", 0, 0, 0], ["Ir", "8e", 0.25, 0.25, 0], ["B", "16m", 0, 0.1626, 0.1379]], "relaxed_in": "r²SCAN", "starting_structure": "a calculated one from the Open Quantum Materials Database"}, "ground_state": {"method": "r²SCAN", "program": "dft", "energy_above_hull_meV_per_atom": 98, "magnetic_order": "none"}, "notes_on_the_results": {"notes": ["The parameters are for atoms at rest. Velocities are for the γ ray of 73 keV. The splitting has the sign of eQVzz, for the ground level's tabulated quadrupole moment Q of +751 mb (Stone, IAEA, INDC(NDS)-0833, 2021). A site's number counts its element's sites in the structure's order.", "By Löwdin's projections in the DFT code, Ir1's d orbitals hold 7.88 electrons, and dxy + dx²−y² − (dxz + dyz)/2 − dz² is −0.32, with z along the axis of Vzz; Ir2's d orbitals hold 7.89 electrons, and dxy + dx²−y² − (dxz + dyz)/2 − dz² is −0.32, with z along the axis of Vzz. These counts move charge from anions to cations, so they compare only between sites with like neighbours, and to about 0.03 electron. A positive imbalance makes Vzz more positive, but uneven p orbitals, which aren't counted, often outweigh it.", "The isomer shift is against Ir metal, from the density at the nucleus by a straight line that is fitted to the measured shifts of 7 sites. So few sites make the known error itself unsure, and five of them are complex ions, which we calculated in salts of our own choice."]}, "run_times": {"this_property": ["r²SCAN single point with electric field gradients (11 atoms, 1,372 k-points): 58 s on 4 vCPUs (Intel Xeon).", "r²SCAN single point with electric field gradients on a coarser k-mesh as a check (11 atoms, 9×9×9 k-mesh): 42 s on 4 vCPUs (Intel Xeon).", "r²SCAN single point (11 atoms, 9×9×9 k-mesh): 13 s on 16 vCPUs (AMD EPYC).", "Together these used 10 vCPU-minutes."]}}